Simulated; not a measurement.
{"step": "Rh(acac)3* → Rh(CH3C(O)CHC(CH2)O)(acac)2* + H*", "abbreviations": {"acac": "acetylacetonate, C5H7O2"}, "face": "MnP-type RhSi(011)", "about": "Part of a network of reactions for the thermal atomic layer deposition of RhSi on itself. The slab was cut from the crystal at rev-vdW-DF2's lattice (a = 5.570, b = 3.107, c = 6.393 Å), and is 7.0 Å thick, with its lowest 50% of atoms held and Si outermost. In rev-vdW-DF2 it had the lowest surface energy of 38 endings of 9 low-index faces that aren't polar, each in its smallest cell, at chemical potentials midway between those of the film's equilibria with its two neighbouring solids. In rev-vdW-DF2's tests of this slab with Cl, CO and an adatom, a finer k-mesh than the energies' moved an energy of adsorption by up to 0.02 eV (1.2%), and more held layers by 0.05 eV (3.8%), where the percentages are of those energies' mean size. The film is taken to be this form of the crystal, though it may grow in another, or be amorphous.", "method": "Plane-wave PAW DFT in our DFT code. rev-vdW-DF2 made the structures and vibrations, from starts that learned potentials proposed, and r²SCAN+rVV10, optB88-vdW and RPBE are single points on those structures. optB88-vdW is close kin to rev-vdW-DF2, so their agreement shows little, and RPBE has no dispersion, so it binds large fragments too weakly. A star marks what is adsorbed. Each fragment is alone in its cell on a clean face, where a film that grows is crowded and rough. Energies are electronic, with no zero-point energy unless they say so. The slab is Rh48Si48, with its lowest 48 atoms held, in a cell of 1.58 nm² by 27.5 Å, with a dipole correction. Its k-mesh is 2×2 shifted for structures and 2×2 shifted for energies, which are extrapolated from a Gaussian smearing of 0.2 eV. Each energy had a search for lower electronic states. rev-vdW-DF2's also tested for a magnet, and the other methods have spin only where it found one. Wavenumbers are with the slab held still, so by the reduced mass the stretch of a bond to one of its atoms is too low, by up to about half where that atom is much the lighter. Reactants and products are each at their lowest found, and apart, from runs that aren't among those timed here. For a metal complex that any cycle doses, a whole silane, H2, O2, O3 and N2O, that is only among the forms in which it lands from the gas. Free molecules and solids were relaxed in rev-vdW-DF2 too, in cells and meshes of their own, and each method has one cutoff for them and the slab. Atoms count as bonded within 1.22 times the sum of their covalent radii plus 0.1 Å, and hollows of different stacking aren't told apart.", "search": "The learned potential PET-MAD began 18 scans and 40 guesses with the bonds half made, and refined the lowest, which it also tried at 24 other places. Another learned potential climbed from 32 copies of the lowest tops. DFT tried 2 of the lowest paths, and a lower one may exist. Moves between sites and conformers are taken to be faster than the step. One calculator jumped between all these structures, which is the likely cause of any warning on its trajectory's energy.", "known_errors": ["Against 15 barriers of small molecules on Ru, Rh, Ir and NiAl, derived from measurements (three are those of functionals that match molecular beams, one of them RPBE), the mean absolute error was 0.41 eV (46% of the mean size) in rev-vdW-DF2, 0.50 (55%) in r²SCAN+rVV10, 0.35 (39%) in optB88-vdW and 0.16 (18%) in RPBE. On average rev-vdW-DF2 put the 7 from the gas 0.56 eV (77%) too low, the 5 splittings on the surface 0.29 eV (31%) too low and the 3 recombinations 0.28 eV (22%) too high. In rev-vdW-DF2, 29 differences between them of over 0.2 eV (0.87 on average) were 58% off, and 86% had the right sign. So rev-vdW-DF2 missed our pass mark (0.2 eV and 25%, with differences under 50% off and 85% right in sign). RPBE met it. Trends between faces are barely tested. No measured case had a halogen, a precursor or a large ligand, or was on Mo or a silicide.", "In all 26 whole reactions that were checked against tabulated enthalpies (of metal halides, carbonyls and RuO₄), all four methods put the way from the gaseous precursor to the film too far uphill, by a mean 1.6 to 1.9 eV a molecule (47% to 57% of the mean size). Their spread doesn't show this error, and how it's shared among the steps is unknown.", "A random 162 steps were searched again on PET-MAD alone, about three times as hard and from another seed. In rev-vdW-DF2 its top was over 0.1 eV lower (about 14% of a typical barrier) in 24, and that much higher in 11. Only 10 of the lower ones were converged saddles that lead to the products, and those were at most 0.5 eV lower.", "As a test of the program alone, VASP made r²SCAN+rVV10 single points on the same structures for 1099 steps of smaller fragments without spin. Its barriers differed from our DFT code's by a mean 0.004 eV (0.6% of their mean size), and by at most 0.03."], "outcome": "The top is a saddle that was converged on DFT's forces, with a negative curvature along its mode. DFT relaxations from its two sides gave the structures before and after it. Those could stop at 0.05 eV/Å, so either may be a shelf and no true minimum.", "top_above_the_reactants_eV": {"rev-vdW-DF2": 0.82, "r²SCAN+rVV10": 0.82, "optB88-vdW": 0.86, "RPBE": 1.0, "range": "0.18 eV, 21% of their mean size (0.04 eV without RPBE)"}, "top_above_the_free_molecule_eV": {"rev-vdW-DF2": -0.88, "r²SCAN+rVV10": -1.28, "optB88-vdW": -0.99, "RPBE": 1.98, "range": "3.26 eV, 254% of their mean size (0.40 eV without RPBE)", "signs": "differ, but only by RPBE's"}, "reaction_energy_eV": {"rev-vdW-DF2": -2.0, "r²SCAN+rVV10": -2.13, "optB88-vdW": -2.23, "RPBE": -1.53, "range": "0.70 eV, 35% of their mean size (0.23 eV without RPBE)", "signs": "agree"}, "rates": {"about": "By transition-state theory, at kT/h over the highest in free energy of the top and the two sides, with no tunnelling, diffusion or count of equivalent paths. Where two fragments meet, a constant is per site, and is to be multiplied by both coverages. The adsorbate's atoms vibrate harmonically on a rigid slab, with imaginary modes and those under 50 cm⁻¹ raised to that, which understates the entropy of what is loosely bound.", "°C": [200, 300, 400], "forward": {"rev-vdW-DF2_zero_point_change_to_the_top_eV": -0.16, "rev-vdW-DF2_prefactor_over_the_top_at_300_°C_per_s": "1.5e+12", "log10_rate_constant_per_s": {"rev-vdW-DF2": [5.1, 6.4, 7.3], "r²SCAN+rVV10": [5.1, 6.4, 7.3], "optB88-vdW": [4.7, 6.1, 7.0], "RPBE": [3.2, 4.8, 5.9], "range": [1.9, 1.6, 1.4], "range_without_RPBE": [0.4, 0.3, 0.3]}}, "backward": {"rev-vdW-DF2_zero_point_change_to_the_top_eV": -0.03, "rev-vdW-DF2_prefactor_over_the_top_at_300_°C_per_s": "3.0e+12", "log10_rate_constant_per_s": {"rev-vdW-DF2": [-17.2, -12.0, -8.4], "r²SCAN+rVV10": [-18.6, -13.2, -9.4], "optB88-vdW": [-20.1, -14.4, -10.4], "RPBE": [-14.1, -9.5, -6.2], "range": [6.0, 4.9, 4.2], "range_without_RPBE": [2.9, 2.4, 2.0]}}, "from_the_gas": {"about": "Of an ideal gas that is trapped at every collision, and then either leaves or takes this step, on 15 sites a nm².", "collisions_per_site_and_s_at_10_Pa": [4000.0, 3700.0, 3400.0], "log10_chance_per_collision": {"rev-vdW-DF2": [0.0, -0.3, -1.3], "r²SCAN+rVV10": [0.0, 0.0, 0.0], "optB88-vdW": [0.0, 0.0, -0.6], "RPBE": [-28.6, -25.2, -22.7], "range": [28.6, 25.2, 22.7], "range_without_RPBE": [0.0, 0.3, 1.3]}}}, "in_rev-vdW-DF2": {"apart": {"Rh(acac)3*": "C to 1 Si (×2); C to 1 Rh; O to 1 Si", "Rh(CH3C(O)CHC(CH2)O)(acac)2*": "Rh to 1 Si; C to 1 Si (×2); O to 1 Si (×2)", "H*": "H to 1 Si"}, "along_the_path": {"before": {"eV_against_the_top_on_the_structures_mesh": -0.82, "parting_C2–H3_Å": 1.1, "bonded": "C to 1 Si (×2); C to 1 Rh; O to 1 Si"}, "top": {"eV_against_the_top_on_the_structures_mesh": 0.0, "parting_C2–H3_Å": 1.78, "bonded": "H to 1 Rh; C to 1 Si (×2); C to 1 Rh; O to 1 Si"}, "after": {"eV_against_the_top_on_the_structures_mesh": -0.07, "parting_C2–H3_Å": 2.49, "bonded": "H to 1 Rh; C to 1 Si (×2); C to 1 Rh; O to 1 Si"}}, "at_the_top": {"bonds_to_the_slab_Å": {"H3–Rh(s)": [1.66], "C8–Si(s)": [2.09], "C22–Si(s)": [2.04], "C24–Rh(s)": [2.24], "O29–Si(s)": [1.75]}, "own_bonds_Å": {"C2–C6": 1.37, "Rh1–O7": 2.03, "C6–O7": 1.33, "C6–C8": 1.49, "C8–C10": 1.46, "C10–C11": 1.5, "Rh1–O15": 2.02, "C10–O15": 1.27, "C16–C20": 1.51, "Rh1–O21": 2.02, "C20–O21": 1.27, "C20–C22": 1.45, "C22–C24": 1.52, "C24–C25": 1.51, "Rh1–O29": 2.05, "C24–O29": 1.46, "C30–C34": 1.51, "Rh1–O35": 2.02, "C34–O35": 1.28, "C34–C36": 1.4, "C36–C38": 1.4, "C38–C39": 1.51, "Rh1–O43": 2.0, "C38–O43": 1.28}, "bader_charge_e": -1.41, "bader_charges_e": {"Rh1": 1.4, "C2": -0.08, "C6": 0.64, "O7": -1.05, "C8": -0.44, "C10": 0.8, "C11": -0.0, "O15": -1.05, "C16": 0.01, "C20": 0.8, "O21": -1.05, "C22": -0.46, "C24": 0.31, "C25": 0.02, "O29": -1.23, "C30": 0.02, "C34": 0.75, "O35": -1.06, "C36": -0.06, "C38": 0.74, "C39": 0.02, "O43": -1.04}, "work_function_eV": {"clean": 4.84, "with_it": 3.49}, "d_band_centre_of_the_bonded_atoms_when_clean_eV": -2.06, "largest_move_of_a_slab_atom_Å": 0.23, "wavenumbers_cm-1": "243i 14 35 44 57 60 65 69 73 79 87 90 119 120 133 163 172 182 200 206 214 224 232 240 247 257 265 272 289 298 323 330 345 355 375 410 426 444 449 456 492 499 539 542 546 576 609 625 637 650 655 670 682 699 707 736 758 769 783 817 830 887 910 927 938 943 949 975 984 989 1003 1004 1012 1015 1017 1018 1018 1057 1128 1154 1168 1192 1251 1257 1259 1326 1337 1340 1341 1346 1348 1350 1392 1399 1403 1404 1408 1411 1419 1420 1421 1425 1427 1457 1489 1511 1517 1541 1556 2863 2925 2930 2954 2958 2970 2974 2995 2995 3000 3011 3015 3016 3042 3052 3053 3054 3054 3111 3151", "structure_Å": "Rh1 0.00 0.00 3.31; C2 -1.07 3.73 2.49; H3 -1.68 3.64 0.82; H4 -2.11 3.53 2.75; H5 -0.70 4.75 2.58; C6 -0.20 2.68 2.35; O7 -0.69 1.47 2.10; C8 1.28 2.89 2.25; H9 1.58 3.93 2.44; C10 2.17 1.96 2.92; C11 3.61 2.35 3.09; H12 3.68 3.18 3.81; H13 4.20 1.50 3.45; H14 4.03 2.71 2.13; O15 1.85 0.81 3.34; C16 -3.50 -2.49 3.16; H17 -3.76 -2.28 4.20; H18 -4.20 -1.92 2.51; H19 -3.64 -3.56 2.93; C20 -2.10 -2.02 2.87; O21 -1.83 -0.86 3.29; C22 -1.27 -2.89 2.06; H23 -1.37 -3.94 2.39; C24 0.16 -2.60 1.61; C25 1.20 -3.47 2.29; H26 1.01 -4.52 2.07; H27 2.21 -3.22 1.93; H28 1.16 -3.31 3.38; O29 0.50 -1.19 1.71; C30 1.20 -2.50 6.57; H31 0.60 -3.40 6.33; H32 2.22 -2.70 6.22; H33 1.20 -2.35 7.66; C34 0.63 -1.32 5.83; O35 0.64 -1.45 4.56; C36 0.15 -0.21 6.55; H37 0.21 -0.28 7.64; C38 -0.42 0.95 6.02; C39 -0.94 2.03 6.94; H40 -0.51 3.00 6.65; H41 -0.70 1.82 7.99; H42 -2.03 2.10 6.83; O43 -0.58 1.23 4.78; Rh(s) -2.26 3.60 -0.73; Si(s) 1.75 2.76 0.22; Si(s) -2.04 -3.12 0.19; Rh(s) 0.20 -2.96 -0.59; Si(s) 0.42 -0.60 0.08"}}, "notes": ["Rh(acac)3* is taken as it lands from the gas, with no full bond from its Rh to the slab. A form with one may be much lower, and may be the one in which it lands on another face.", "In RPBE the reactant lies above the free molecule at this structure, so that method's rates here mean little."], "run_times": ["a search for a fragment's poses with the learned potential PET-MAD (139 atoms): 2,314 s on 16 vCPUs (AMD EPYC).", "a search for a step's saddles with the learned potential PET-MAD (139 atoms): 1,519 s on 16 vCPUs (Intel Xeon).", "rev-vdW-DF2 search for a saddle and its ends in our DFT code, with the learned potential PET-MAD choosing the steps (139 atoms): 1,490 s on 16 vCPUs (Intel Xeon).", "rev-vdW-DF2 relaxation of a slab in our DFT code (96 atoms): 34 s on 16 vCPUs (AMD EPYC).", "rev-vdW-DF2 single point on a slab in our DFT code, with a search for lower electronic states, 3 runs (96 to 139 atoms): 38 to 483 s each on 16 vCPUs (AMD EPYC, Intel Xeon).", "r²SCAN+rVV10 single point on a slab in our DFT code, with a search for lower electronic states, 2 runs (96 to 139 atoms): 191 to 516 s each on 16 vCPUs (AMD EPYC, Intel Xeon).", "optB88-vdW single point on a slab in our DFT code, with a search for lower electronic states, 2 runs (96 to 139 atoms): 39 to 60 s each on 16 vCPUs (AMD EPYC).", "RPBE single point on a slab in our DFT code, with a search for lower electronic states, 2 runs (96 to 139 atoms): 37 to 44 s each on 16 vCPUs (AMD EPYC).", "searches for saddles and their ends with a learned potential, and not DFT (139 atoms): 39 s on one shared H100.", "rev-vdW-DF2 force constants of an adsorbate by finite differences in our DFT code, 8 runs (139 atoms): 736 to 2,745 s each on 16 vCPUs (AMD EPYC, Intel Xeon)."]}